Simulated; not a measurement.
{"formula": "Fe3PtO", "space_group": "Pm-3m", "property": "relaxed structure and formation energy", "method": {"name": "r²SCAN", "program": "our DFT code", "known_error": "On magnetic metals in our tests, it missed measured formation enthalpies by 0.08 eV per atom and volumes by 2% on average. Its competing phases and elements may have used any of our builds. Put on one zero, their energies agreed within 0.13 meV per atom in nine of ten, but about one magnetic run in fifty ended in another state."}, "notes": ["A learned potential took the relaxation's first steps, and DFT finished it. No distortion of lower symmetry was looked for, except any that an order of spins or orbitals brings, so the crystal may be unstable against one.", "The values with spin–orbit coupling rest on a further run, with no atom moved and the spins started along c. All the others leave it out. In our tests on six compounds, our DFT code and VASP differed by 0.01 eV per atom on average in the coupling's effect on the formation energy.", "The hull is built from a list of measured and predicted phases of these elements, in the same method. Most of those were relaxed by a learned potential and then loosely by DFT, which in a few left the potential's cell as it was.", "In our tests the cohesive energies of 22 transition metals missed by 0.4 eV per atom on average, and a compound carries its elements' errors in proportion.", "The states at the Fermi level are averaged over about 0.1 eV.", "The formation energy is relative to ferromagnetic bcc Fe, fcc Pt and O₂ molecules.", "Our list of phases has no other structure of this formula, so none was compared.", "r²SCAN can give a metal moments that are too large, or that the real one lacks, and can choose the wrong order."], "caution": "Some of these results are doubtful; see the notes after them.", "structure": {"cell": {"a": 3.938}, "sites": [["Fe", "3c", 0, 0.5, 0.5], ["Pt", "1a", 0, 0, 0], ["O", "1b", 0.5, 0.5, 0.5]], "relaxed_in": "r²SCAN", "before_relaxation": {"source": "a calculated one from the Alexandria database", "space_group": "Pm-3m", "cell": {"a": 4.172}, "sites": [["Fe", "3c", 0, 0.5, 0.5], ["Pt", "1a", 0, 0, 0], ["O", "1b", 0.5, 0.5, 0.5]]}}, "values": {"formation_energy_eV_per_atom": -0.412, "energy_above_hull_meV_per_atom": 317, "cohesive_energy_eV_per_atom": 4.91, "band_gap_eV": 0.0, "states_at_fermi_level_per_eV_per_atom": 0.87, "unenhanced_sommerfeld_coefficient_mJ_per_K2_per_mol_of_atoms": 2.04, "density_g_per_cm3": 10.29, "volume_Å3_per_atom": 12.22, "magnetic_order": "ferromagnetic", "kind_of_order_is_decided_in_this_method": true, "net_moment_μB_per_formula_unit": 10.08, "formation_energy_with_spin_orbit_eV_per_atom": -0.401, "band_gap_with_spin_orbit_eV": 0.0, "states_at_fermi_level_with_spin_orbit_per_eV_per_atom": 0.89, "dimensions_of_bonding": 3, "is_polar": false, "nearest_neighbours_Å": {"Fe–O": 1.97, "Fe–Pt": 2.78}, "neighbours": {"Fe": "2 O at 1.97 Å (180° apart), 8 Fe at 2.78 Å and 4 Pt at 2.78 Å", "Pt": "12 Fe at 2.78 Å [cuboctahedron]", "O": "6 Fe at 1.97 Å [OFe₆ octahedron]"}, "shortest_distances_of_other_pairs_Å": {"Pt–Pt": 3.94}, "lowest_mixture_of_other_formulas": [{"formula": "Fe3Pt", "space_group": "Pm-3n", "share_of_atoms": 0.5, "formation_energy_eV_per_atom": -0.207, "structure_is_from": "Alexandria"}, {"formula": "Fe3O4", "space_group": "Fd-3m", "share_of_atoms": 0.35, "formation_energy_eV_per_atom": -1.639, "structure_is_from": "the Materials Project"}, {"formula": "FePt", "space_group": "P4/mmm", "share_of_atoms": 0.15, "formation_energy_eV_per_atom": -0.341, "structure_is_from": "the Materials Project"}], "energy_above_that_mixture_meV_per_atom": 317}, "notes_on_the_results": {"notes": ["In a separate calculation of its elastic constants at 0 K, a strain lowered the structure's energy, so it came out mechanically unstable. These values are for it undistorted.", "The Fe₃Pt in the mixture lies 52 meV per atom below a measured form, which is in space group Pm-3m (COD 1523353)."]}, "run_times": {"relaxation_and_ground_state": ["The learned potential PET-OMat, first guess at the structure, which DFT may not use (5 atoms): 10 s on 4 vCPUs (AMD EPYC).", "Our DFT code, r²SCAN single point, 10 runs: from 5 s (5 atoms, 500 k-points, light settings) to 17 s (10 atoms, 432 k-points, spin-polarised, light settings) on 4 vCPUs (AMD EPYC), summing to 91 s.", "Our DFT code, r²SCAN single point, 2 runs (spin-polarised): 8 s (10 atoms, 9×9×9 k-mesh) and 16 s (20 atoms, 256 k-points, light settings) on 16 vCPUs (AMD EPYC).", "Our DFT code, r²SCAN relaxation (5 atoms, 9×9×9 k-mesh, spin-polarised, 7 steps): 14 s on 4 vCPUs (AMD EPYC).", "Our DFT code, r²SCAN relaxation (10 atoms, 7×7×7 k-mesh, spin-polarised, 6 steps): 12 s on 16 vCPUs (AMD EPYC).", "Our DFT code, r²SCAN single point, 2 runs (spin-polarised, light settings): 16 s (5 atoms, 500 k-points) and 40 s (10 atoms, 432 k-points) on 4 vCPUs (AMD EPYC).", "Our DFT code, r²SCAN relaxation (10 atoms, 294 k-points, spin-polarised, 8 steps): 69 s on 16 vCPUs (AMD EPYC).", "Our DFT code, r²SCAN single point with band energies (5 atoms, 1,458 k-points, bands at 140 k-points, spin-polarised): 18 s on 4 vCPUs (AMD EPYC).", "Our DFT code, r²SCAN single point with density of states (5 atoms, 500 k-points, 4,000-point k-mesh for the density of states, spin-polarised): 13 s on 4 vCPUs (AMD EPYC).", "Our DFT code, r²SCAN+SOC single point with density of states (5 atoms, 500 k-points, 4,000-point k-mesh for the density of states): 19 s on 16 vCPUs (AMD EPYC).", "Together these used 47 vCPU-minutes."]}}